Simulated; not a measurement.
{"formula": "Sc3MoRu4", "space_group": "P4/mmm", "property": "plasma frequency and Fermi velocity", "method": {"name": "r²SCAN", "program": "The DFT code and BoltzTraP2 26.3.1", "known_error": "In our tests on 28 metals, its plasma frequencies missed the measured ones by 13% in the median and were mostly too high, most of all in the magnets Fe and FeSn, at 1.7 and 2.6 times the measured."}, "notes": ["BoltzTraP2 interpolated the bands from 396 irreducible k-points. The sums over the Fermi surface are at 300 K, without spin–orbit coupling. The plasma frequency is Drude's, unscreened. All electrons are taken to have one mean free path λ, which isn't calculated. Correlations that make electrons heavier are left out."], "values": {"plasma_frequency_eV": 4.5, "rms_fermi_velocity_1e5_m_per_s": 5.6, "resistivity_times_mean_free_path_1e-16_ohm_m2": 14.8, "lowest_plasma_frequency_eV": 2.47, "highest_plasma_frequency_eV": 5.23, "resistivity_times_mean_free_path_along_best_axis_1e-16_ohm_m2": 11.2, "resistivity_times_mean_free_path_along_worst_axis_1e-16_ohm_m2": 40.9}, "structure": {"cell": {"a": 3.15, "c": 12.789}, "sites": [["Sc", "1a", 0, 0, 0], ["Sc", "2g", 0, 0, 0.2468], ["Mo", "1b", 0, 0, 0.5], ["Ru", "2h", 0.5, 0.5, 0.1277], ["Ru", "2h", 0.5, 0.5, 0.3847]], "relaxed_in": "r²SCAN", "starting_structure": "a calculated one from the Alexandria database"}, "ground_state": {"method": "r²SCAN", "program": "dft", "energy_above_hull_meV_per_atom": 60, "magnetic_order": "none"}, "notes_on_the_results": {"notes": ["The plasma frequency is 5.23 eV in the ab plane and 2.47 along c, with a root mean square of 4.50. On their own k-mesh, these sums have 0.39 states per eV and atom at the Fermi level.", "The resistivity times λ is 11.2 × 10⁻¹⁶ Ω m² in the ab plane and 40.9 along c, with a harmonic mean of 14.8.", "The remaining notes are on the crystal's structure and ground state.", "The crystal lies 60 meV per atom above another structure of this formula, one built by analogy with a form of CeSc₃Ru₄, in space group R-3m."]}, "run_times": {"this_property": ["r²SCAN single point with band energies, 2 runs (8 atoms, 324 k-points): 18 s (bands at 77 k-points) and 27 s (bands at 180 k-points) on 4 vCPUs (Intel Xeon).", "r²SCAN single point with band energies, 3 runs (8 atoms, 324 k-points): from 10 s to 21 s (both of those: bands at 320 k-points) on 16 vCPUs (Intel Xeon), summing to 44 s.", "BoltzTraP2, band interpolation and Boltzmann transport, 3 runs (8 atoms, 8 bands): from 7 s (77 irreducible k-points) to 9 s (396 irreducible k-points) on 4 vCPUs, summing to 24 s.", "Together these used 16 vCPU-minutes."]}}